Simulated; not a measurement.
{"material": "Nb(110) on TiAl-ended Ti₃AlC(001) (antiperovskite structure)", "family": "metal films on conducting carbides and nitrides", "design": {"metal": "Nb(110)", "substrate": "Ti3AlC(001):TiAl"}, "interface": "Nb(110) on TiAl-ended Ti₃AlC(001) (antiperovskite structure)", "metal_structure": "bcc", "model": "A clean film on a clean face, at 0 K. It is strained to a common cell with at least six of its atoms to a layer, and never to a smaller one or a multiple of that, even where the two lattices match, so it usually meets the face at many different sites. The work of adhesion is the work to part them, or twice the metal's surface energy if that is less. The contact angle follows from it by the Young–Dupré equation.", "method": "r²SCAN+rVV10 with PAW at 450 eV, in the DFT code. The learned potential PET-MAD searched for the face's reconstruction and the film's placing, and DFT relaxed the lowest that it found, with the ceramic's lower half held and the film's outer layers rigid. There is no dipole correction. Each material's crystal and surface energy, and an insulator's band edges, were calculated once beforehand, and aren't among this design's timed runs.", "check_against_measurements": {"summary": "The work of adhesion was compared with published wetting, mostly read at second hand (Samsonov 1980, Xiao 1996, Nicholas 1998, Frage 2002, and others). Nearly all is of liquid drops, whose works were divided by 0.78, the median ratio of the liquids' measured tensions to the calculated surface energies. Only six pairs on these crystals were scored, too few for a verdict. Changes between Ag, Cu, Co and Ni on TiN were 0.89 J/m² off, against 1.68 for predicting none. The one change of substrate was 2.7 J/m² off, against a single doubtful angle for Co on ZrN, so the least change is supported only for a change of metal. On TiN and TiC, Ag, Cu, Co and Sn came out 0.5 to 1.2 J/m² too high. Pairs that reacted in the laboratory or were disputed were left out, though some are allowed here, such as Co on TiC. The angle was not scored, and the height is unchecked. Those six are all on the rock salt structure. Two that were found later, Cu on Mo₂C and Ag on Ti₂SnC, were missed by 0.1 and 0.2 J/m². The second was calculated to wet fully, so its value is just twice silver's surface energy. The other structures are unchecked, as are films of Sb, Bi and compounds.", "properties": {"work of adhesion": {"bar": "missed, with an error in a change of 1.30 J/m² where at most 0.45 was allowed, on 4 independent changes where 8 were needed", "least_change_taken_as_resolved": "1.5 J/m²"}}}, "warnings": ["This face's ending names its highest atoms, or an ionic crystal's highest cation, which needn't make up its whole outer plane."], "work_of_adhesion_J_per_m2": 3.31, "work_to_part_J_per_m2": 3.31, "work_to_part_before_sides_relax_J_per_m2": 3.64, "work_to_part_by_PET_MAD_J_per_m2": 3.02, "given_back_as_sides_relax_J_per_m2": {"film": 0.21, "ceramic": 0.11}, "contact_angle_degrees": 70, "metal_surface_energy_J_per_m2": 2.48, "ceramic_surface_energy_mean_of_both_faces_J_per_m2": 2.25, "first_layer_above_highest_ceramic_atom_angstrom": 2.29, "first_layer_to_nearest_ceramic_atom": {"Nb–Ti": {"least_angstrom": 2.64, "mean_angstrom": 2.85, "film_atoms": 9, "film_atoms_near_the_least": 8, "near_means_within_angstrom": 0.35}, "Nb–Al": {"least_angstrom": 2.72, "mean_angstrom": 2.99, "film_atoms": 9, "film_atoms_near_the_least": 7, "near_means_within_angstrom": 0.35}, "Nb–C": {"least_angstrom": 4.57, "mean_angstrom": 4.73, "film_atoms": 9, "film_atoms_near_the_least": 8, "near_means_within_angstrom": 0.35}}, "in_the_top_angstrom_of_a_cell_of_the_bare_face": "1 Ti and 1 Al", "area_angstrom2": 69.2, "film_principal_strains": [0.0308, -0.0282], "angle_as_laid_between_film_shortest_in_plane_bond_and_face_shortest_repeat_degrees": 0.0, "k_mesh": [3, 3, 1], "crystals": ["Ti₃AlC is indexed in Pm-3m, with a = 4.160 Å, as DFT relaxed it. It started from the Materials Project's entry mp-3271, which PET-MAD relaxed first."], "structure_relaxed_by_PET_MAD": {"cell_angstrom": [[8.321, 0.0, 0.0], [0.0, 8.321, 0.0], [0.0, 0.0, 26.877]], "elements": ["Ti", "Ti", "Ti", "Ti", "Al", "Al", "Al", "Al", "Ti", "Ti", "Ti", "Ti", "Ti", "Ti", "Ti", "Ti", "C", "C", "C", "C", "Ti", "Ti", "Ti", "Ti", "Al", "Al", "Al", "Al", "Ti", "Ti", "Ti", "Ti", "Ti", "Ti", "Ti", "Ti", "C", "C", "C", "C", "Nb", "Nb", "Nb", "Nb", "Nb", "Nb", "Nb", "Nb", "Nb", "Nb", "Nb", "Nb", "Nb", "Nb", "Nb", "Nb", "Nb", "Nb", "Nb", "Nb", "Nb", "Nb", "Nb", "Nb", "Nb", "Nb", "Nb", "Nb", "Nb", "Nb", "Nb", "Nb", "Nb", "Nb", "Nb", "Nb"], "positions_angstrom": [[1.967, 6.296, 11.943], [2.219, 2.004, 11.883], [6.322, 6.135, 11.957], [6.134, 2.184, 11.932], [8.348, 8.446, 11.833], [8.443, 4.04, 11.919], [4.133, 8.256, 11.845], [4.054, 4.25, 11.876], [2.051, 0.002, 9.819], [2.109, 4.16, 9.824], [6.277, -0.004, 9.822], [6.217, 4.158, 9.82], [-0.012, 6.192, 9.838], [-0.005, 2.118, 9.806], [4.154, 6.257, 9.827], [4.172, 2.051, 9.799], [2.065, 6.245, 9.842], [2.087, 2.081, 9.804], [6.238, 6.238, 9.848], [6.238, 2.077, 9.834], [2.08, 6.241, 7.746], [2.08, 2.08, 7.746], [6.24, 6.241, 7.746], [6.24, 2.08, 7.746], [0.0, 0.0, 7.746], [0.0, 4.16, 7.746], [4.16, 0.0, 7.746], [4.16, 4.16, 7.746], [2.08, 0.0, 5.813], [2.08, 4.16, 5.813], [6.24, 0.0, 5.813], [6.24, 4.16, 5.813], [8.321, 6.241, 5.815], [8.321, 2.08, 5.815], [4.16, 6.241, 5.815], [4.16, 2.08, 5.815], [2.08, 6.241, 5.5], [2.08, 2.08, 5.5], [6.241, 6.241, 5.5], [6.241, 2.08, 5.5], [4.936, 3.908, 14.42], [2.092, 3.238, 14.266], [7.779, 2.075, 14.167], [4.642, 6.685, 14.213], [1.932, 5.88, 14.594], [7.555, 4.904, 14.39], [4.727, 1.22, 14.286], [1.985, 8.544, 14.11], [7.431, 7.648, 14.311], [6.207, 3.016, 16.686], [3.403, 2.099, 16.654], [0.631, 1.215, 16.596], [6.168, 5.831, 16.691], [3.431, 4.884, 16.727], [0.631, 3.952, 16.683], [6.183, 8.593, 16.647], [3.433, 7.691, 16.648], [0.616, 6.787, 16.734], [4.803, 3.968, 19.047], [2.029, 3.044, 19.047], [7.576, 2.119, 19.047], [4.803, 6.742, 19.047], [2.029, 5.817, 19.047], [7.576, 4.893, 19.047], [4.803, 1.195, 19.047], [2.029, 8.591, 19.047], [7.576, 7.666, 19.047], [6.19, 3.044, 21.377], [3.416, 2.119, 21.377], [0.642, 1.195, 21.377], [6.19, 5.817, 21.377], [3.416, 4.893, 21.377], [0.642, 3.968, 21.377], [6.19, 8.591, 21.377], [3.416, 7.666, 21.377], [0.642, 6.742, 21.377]]}, "structure_relaxed_by_DFT": {"cell_angstrom": [[8.321, 0.0, 0.0], [0.0, 8.321, 0.0], [0.0, 0.0, 26.877]], "elements": ["Ti", "Ti", "Ti", "Ti", "Al", "Al", "Al", "Al", "Ti", "Ti", "Ti", "Ti", "Ti", "Ti", "Ti", "Ti", "C", "C", "C", "C", "Ti", "Ti", "Ti", "Ti", "Al", "Al", "Al", "Al", "Ti", "Ti", "Ti", "Ti", "Ti", "Ti", "Ti", "Ti", "C", "C", "C", "C", "Nb", "Nb", "Nb", "Nb", "Nb", "Nb", "Nb", "Nb", "Nb", "Nb", "Nb", "Nb", "Nb", "Nb", "Nb", "Nb", "Nb", "Nb", "Nb", "Nb", "Nb", "Nb", "Nb", "Nb", "Nb", "Nb", "Nb", "Nb", "Nb", "Nb", "Nb", "Nb", "Nb", "Nb", "Nb", "Nb"], "positions_angstrom": [[1.964, 6.226, 11.932], [2.27, 2.043, 11.9], [6.288, 6.103, 11.985], [6.128, 2.213, 11.963], [8.371, 8.451, 11.819], [8.438, 4.021, 11.875], [4.125, 8.246, 11.843], [4.053, 4.249, 11.803], [2.042, -0.001, 9.822], [2.112, 4.157, 9.802], [6.286, -0.005, 9.826], [6.2, 4.159, 9.809], [-0.01, 6.187, 9.833], [-0.002, 2.122, 9.805], [4.161, 6.279, 9.814], [4.17, 2.033, 9.8], [2.073, 6.238, 9.845], [2.081, 2.079, 9.815], [6.242, 6.242, 9.852], [6.239, 2.072, 9.847], [2.08, 6.241, 7.746], [2.08, 2.08, 7.746], [6.24, 6.241, 7.746], [6.24, 2.08, 7.746], [0.0, 0.0, 7.746], [0.0, 4.16, 7.746], [4.16, 0.0, 7.746], [4.16, 4.16, 7.746], [2.08, 0.0, 5.813], [2.08, 4.16, 5.813], [6.24, 0.0, 5.813], [6.24, 4.16, 5.813], [8.321, 6.241, 5.815], [8.321, 2.08, 5.815], [4.16, 6.241, 5.815], [4.16, 2.08, 5.815], [2.08, 6.241, 5.5], [2.08, 2.08, 5.5], [6.241, 6.241, 5.5], [6.241, 2.08, 5.5], [4.936, 3.932, 14.358], [2.104, 3.3, 14.231], [7.806, 2.089, 14.138], [4.652, 6.707, 14.231], [1.913, 5.932, 14.551], [7.548, 4.927, 14.333], [4.753, 1.238, 14.263], [1.996, 8.572, 14.1], [7.414, 7.647, 14.261], [6.2, 3.025, 16.603], [3.402, 2.133, 16.582], [0.624, 1.197, 16.534], [6.179, 5.838, 16.629], [3.442, 4.871, 16.657], [0.607, 3.964, 16.599], [6.196, 8.608, 16.578], [3.464, 7.72, 16.589], [0.623, 6.788, 16.657], [4.804, 3.971, 18.931], [2.031, 3.046, 18.931], [7.578, 2.122, 18.931], [4.804, 6.744, 18.931], [2.031, 5.82, 18.931], [7.578, 4.895, 18.931], [4.804, 1.197, 18.931], [2.031, 8.593, 18.931], [7.578, 7.669, 18.931], [6.191, 3.046, 21.261], [3.418, 2.122, 21.261], [0.644, 1.197, 21.261], [6.191, 5.82, 21.261], [3.418, 4.895, 21.261], [0.644, 3.971, 21.261], [6.191, 8.593, 21.261], [3.418, 7.669, 21.261], [0.644, 6.744, 21.261]]}, "run_times": ["search of a film's placings with PET-MAD (76 atoms): 61 s on 16 vCPUs (AMD EPYC).", "r²SCAN+rVV10 relaxation of a slab, 5 runs (36 to 76 atoms): 21 to 91 s each on 16 vCPUs (AMD EPYC)."]}